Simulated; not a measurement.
{"conductor": "Cu (fcc)", "boundary": "Σ27 (115)[1-10] symmetric tilt boundary", "disorientation_deg": 31.6, "guest": "N", "series": ["The resistance that guests add to the Σ27 (115)[1-10] symmetric tilt boundary of Cu (fcc)", "The resistance that N adds to conductors' grain boundaries"], "method": "Landauer transmission at zero bias between two semi-infinite perfect crystals, from plane-wave PAW DFT in our DFT code, in r²SCAN, PBEsol and LAK (the meta-GGA of Lebeda, Aschebrock and Kümmel), all on one structure. The junction's potential comes from a slab of 163 atoms, with about 15 Å or more of each crystal, k-points that span 38 Å or more, a Gaussian smearing of 0.1 eV and no search for lower electronic states. Each crystal's potential comes from a bulk run of its own. The plane waves fade out smoothly around 510 eV in r²SCAN, 480 eV in PBEsol and 570 eV in LAK. The conductance per area, G, is averaged over the electrons' energies at 300 K, with the atoms at rest, and is summed over 645 inequivalent k-points in r²SCAN, which the program refined. With G₁ and G₂ the perfect crystals' ballistic conductances, the specific resistance is 1/G − (1/G₁ + 1/G₂)/2, a formula that takes the arriving electrons' directions to be randomised. 1 fΩ m² is 10⁻¹⁵ Ω m². Those sizes and methods are of the cell with 3.01 guests per nm². The clean boundary has the same cutoffs, in its own repeat.", "structure_found_by": "The clean boundary is flat, ordered and at 0 K. 4,129 trials on interatomic potentials, ranked by the learned potential PET-MAD, proposed its forms. r²SCAN relaxed the best in a periodic bicrystal, whose boundaries are about 12 Å apart, and this is the lowest that ended soundly, or the simplest that ties with it. It was then set between two perfect crystals at r²SCAN's lattice, which were held at the offset of that bicrystal's grains, and r²SCAN relaxed the 26 Å between them again, in a slab with about 7 Å or more of each. At 1.0 guests per nm², a learned potential proposed the guest's sites, r²SCAN relaxed 7 of them, and the lowest sound one was taken. Each denser cell starts from that site in a smaller repeat, with no new search, so it needn't be the lowest form at its coverage, and whether it would form wasn't calculated. Every cell was relaxed as a bicrystal with guests at one of its two boundaries, whose grains could part and slide, and then between perfect crystals as the clean one was. The guests are an ordered array, and not a random one. The dilute guest had no moment over 0.1 μB, so no cell has spin.", "tests": "On 15 ordered grain boundaries in 11 conductors, 25 Å of each crystal in the slab changed the resistance by at most 0.5%. Relaxing a region about 10 Å thicker around each of those boundaries changed its resistance by at most 2%. As a second code, SIESTA with TBtrans repeated 200 of our smaller ordered boundaries in PBEsol, on the same structures and by the same formula. Of those, 95 had a guest, and 183 were drawn at random. It gave no result on 2 more. Our DFT code's whole resistance differed from SIESTA's by a median 1.3%, and by at most 20%. In seven null tests, in which the guest was the host's own atom in a shaken supercell, the resistance came within 1.5% of the clean boundary's, and our margin for a real change is twice that. Without the refined run, what the guests add in the main method moved by a median 0.2% of the clean boundary's resistance, and by at most 3%, in 51 cells of 19 cases. A null test at copper's coherent twin was then 3.6% off, so without that run the margin is 7% at a boundary that reflects under a tenth.", "lab_check": "We found no usable measurement of what a known amount of an impurity adds to a boundary's resistance. On elemental metals' clean boundaries this method missed its lab check, as in earlier studies, since real polycrystals resisted up to several times as much.", "doubts": ["Some of these results are doubtful; see the notes after them."], "the_dilute_site": {"about": "In r²SCAN, PBEsol and RPBE, on r²SCAN's structures, scaled to each method's lattice, at a fixed length and at 0 K. A negative energy favours the boundary over the guest's lowest site in the bulk. In 20 tests, twice the area moved such an energy by about 0.04 eV on average (3 to 6% of the mean size), and by 0.2 eV at most. The lab check above isn't of these energies.", "sort": "an added atom", "distance_from_the_boundary's_plane_A": 1.67, "segregation_energy_eV": {"r²SCAN": -0.63, "PBEsol": -0.62, "RPBE": -0.49}}, "by_coverage": [{"guests_per_nm2": 1.0, "guests'_spacing_along_their_rows_and_between_those_A": [7.6, 13.2], "doubts": ["Some of these results are doubtful; see the notes after them."], "results": {"r²SCAN": {"specific_resistance_fOhm_m2": 0.281, "conductance_per_fOhm_m2": 0.8573, "perfect_crystal's_ballistic_conductance_per_fOhm_m2": 1.13, "percent_of_channels_reflected": 24.1, "program's_estimate_of_the_k_sum's_error_in_the_conductance_percent": 0.7}, "PBEsol": {"specific_resistance_fOhm_m2": 0.279, "conductance_per_fOhm_m2": 0.8605, "perfect_crystal's_ballistic_conductance_per_fOhm_m2": 1.13, "percent_of_channels_reflected": 24.0, "program's_estimate_of_the_k_sum's_error_in_the_conductance_percent": 0.6}, "LAK": {"specific_resistance_fOhm_m2": 0.287, "conductance_per_fOhm_m2": 0.8513, "perfect_crystal's_ballistic_conductance_per_fOhm_m2": 1.13, "percent_of_channels_reflected": 24.4, "program's_estimate_of_the_k_sum's_error_in_the_conductance_percent": 0.7}}, "clean_boundary's_specific_resistance_fOhm_m2": {"r²SCAN": 0.122, "PBEsol": 0.122, "LAK": 0.124}, "added_resistance_fOhm_m2": {"r²SCAN": 0.159, "PBEsol": 0.157, "LAK": 0.162}, "added_as_percent_of_the_clean": {"r²SCAN": 131, "PBEsol": 130, "LAK": 131}, "agreement": "All 3 methods with a value have it raise the resistance, by 130% to 131%.", "in_r²SCAN": {"guest's_neighbours_within_1.25_times_its_shortest_bonds_A": {"Cu": [1.91, 1.91, 1.99, 1.99, 2.03, 2.03]}, "widening_over_the_clean_boundary_A": 0.05, "grains'_slide_from_the_start_A": 0.03, "largest_change_in_a_distance_under_3.5_A_from_the_start_A": 0.04, "guest's_Bader_charge_e": -1.22}, "notes_on_the_results": {"doubts": ["In r²SCAN and PBEsol and LAK this cell or the clean one lacks the second, refined self-consistent run, so their difference is less sure.", "An atom moved by 0.2 Å in the last relaxation, so this form differs from the bicrystal's."]}}, {"guests_per_nm2": 3.01, "guests'_spacing_along_their_rows_and_between_those_A": [2.5, 13.1], "doubts": ["Some of these results are doubtful; see the notes after them."], "results": {"r²SCAN": {"specific_resistance_fOhm_m2": 0.381, "conductance_per_fOhm_m2": 0.7896, "perfect_crystal's_ballistic_conductance_per_fOhm_m2": 1.13, "percent_of_channels_reflected": 30.1, "program's_estimate_of_the_k_sum's_error_in_the_conductance_percent": 0.4}, "PBEsol": {"specific_resistance_fOhm_m2": 0.381, "conductance_per_fOhm_m2": 0.7908, "perfect_crystal's_ballistic_conductance_per_fOhm_m2": 1.13, "percent_of_channels_reflected": 30.1, "program's_estimate_of_the_k_sum's_error_in_the_conductance_percent": 0.4}, "LAK": {"specific_resistance_fOhm_m2": 0.385, "conductance_per_fOhm_m2": 0.7855, "perfect_crystal's_ballistic_conductance_per_fOhm_m2": 1.13, "percent_of_channels_reflected": 30.2, "program's_estimate_of_the_k_sum's_error_in_the_conductance_percent": 0.5}}, "clean_boundary's_specific_resistance_fOhm_m2": {"r²SCAN": 0.122, "PBEsol": 0.122, "LAK": 0.124}, "added_resistance_fOhm_m2": {"r²SCAN": 0.259, "PBEsol": 0.26, "LAK": 0.261}, "added_as_percent_of_the_clean": {"r²SCAN": 213, "PBEsol": 214, "LAK": 210}, "agreement": "All 3 methods with a value have it raise the resistance, by 210% to 214%.", "in_r²SCAN": {"guest's_neighbours_within_1.25_times_its_shortest_bonds_A": {"Cu": [1.93, 1.93, 1.98, 1.98, 2.11, 2.11]}, "widening_over_the_clean_boundary_A": 0.18, "grains'_slide_from_the_start_A": 0.12, "largest_change_in_a_distance_under_3.5_A_from_the_start_A": 0.29, "guest's_Bader_charge_e": -1.12}, "notes_on_the_results": {"doubts": ["In r²SCAN and PBEsol and LAK this cell or the clean one lacks the second, refined self-consistent run, so their difference is less sure."]}}], "the_boundary": {"about": "In r²SCAN, for the clean boundary in the periodic bicrystal. A bond joins atoms within 3.05 Å. An atom is disturbed if its neighbours lie, as a root mean square, over a tenth of the shortest bond from their places in either grain. The grains are distorted even in their middles, so the bicrystal's two boundaries interact. ", "lattice_constants_A": [3.576, 3.576, 3.576], "energy_J_m2": 0.767, "excess_volume_A3_per_A2": 0.1, "repeat's_area_A2": 33.2, "the_boundary's_plane_is": "a glide plane", "disturbed_atoms_per_nm2": 72.3, "net_bonds_missing_per_nm2": 6.0, "shortest_distances_A": {"bicrystal": {"Cu–Cu": 2.41}, "bulk": {"Cu–Cu": 2.53}}}, "structure_at_3.01_guests_per_nm2": {"guest's_place_among_the_atoms_between_counted_from_0": 32, "repeat_in_the_plane_A": [[2.5284, 0.0, 0.0], [0.0, 13.1378, 0.0]], "lower_crystal": {"fills_the_heights_below_A": -0.291, "vectors_A": [[-2.5284, 0.0, 0.0], [1.2642, -6.5689, 0.0], [0.0, 2.4329, 0.6881]], "atoms_A": [["Cu", -0.001, 3.279, 6.246]]}, "atoms_between_A": [["Cu", -0.001, 7.664, 0.057], ["Cu", 1.263, 1.081, 0.043], ["Cu", -0.001, 10.097, 0.755], ["Cu", 1.263, 3.51, 0.723], ["Cu", -0.001, 12.522, 1.434], ["Cu", 1.263, 5.952, 1.417], ["Cu", -0.001, 1.799, 2.101], ["Cu", 1.263, 8.401, 2.129], ["Cu", -0.001, 4.224, 2.761], ["Cu", 1.263, 10.841, 2.835], ["Cu", -0.001, 6.676, 3.461], ["Cu", 1.263, 0.115, 3.515], ["Cu", -0.001, 9.149, 4.198], ["Cu", 1.263, 2.51, 4.162], ["Cu", -0.001, 11.592, 4.932], ["Cu", 1.263, 4.932, 4.786], ["Cu", -0.001, 0.825, 5.622], ["Cu", 1.263, 7.418, 5.486], ["Cu", -0.001, 3.212, 6.214], ["Cu", 1.263, 9.92, 6.268], ["Cu", -0.001, 5.667, 6.77], ["Cu", 1.263, 12.301, 7.103], ["Cu", -0.001, 8.182, 7.486], ["Cu", 1.263, 1.541, 7.749], ["Cu", 1.263, 3.991, 8.208], ["Cu", -0.001, 10.54, 8.412], ["Cu", 1.263, 6.464, 8.714], ["Cu", -0.001, 13.006, 9.315], ["Cu", 1.263, 8.688, 9.597], ["Cu", -0.001, 2.47, 9.782], ["Cu", -0.001, 4.962, 10.133], ["Cu", 1.263, 10.769, 10.714], ["N", 1.263, 12.701, 10.811], ["Cu", 1.263, 6.797, 11.195], ["Cu", -0.001, 8.813, 11.799], ["Cu", 1.263, 1.287, 11.683], ["Cu", 1.263, 3.668, 11.705], ["Cu", -0.001, 12.199, 12.423], ["Cu", -0.001, 5.498, 12.846], ["Cu", 1.263, 10.161, 13.398], ["Cu", -0.001, 2.717, 13.556], ["Cu", 1.263, 7.523, 13.745], ["Cu", 1.263, 0.553, 14.035], ["Cu", 1.263, 4.704, 14.766], ["Cu", -0.001, 11.655, 14.892], ["Cu", -0.001, 9.087, 15.329], ["Cu", -0.001, 6.604, 15.884], ["Cu", 1.263, 2.393, 15.666], ["Cu", 1.263, 13.181, 16.397], ["Cu", 1.263, 10.708, 16.856], ["Cu", -0.001, 4.185, 16.87], ["Cu", 1.263, 8.274, 17.395], ["Cu", -0.001, 1.741, 17.701], ["Cu", 1.263, 5.914, 18.11], ["Cu", -0.001, 12.373, 18.344], ["Cu", -0.001, 9.942, 18.897], ["Cu", 1.263, 3.473, 18.942], ["Cu", -0.001, 7.562, 19.535], ["Cu", 1.263, 0.963, 19.685], ["Cu", -0.001, 5.166, 20.243], ["Cu", 1.263, 11.637, 20.348], ["Cu", -0.001, 2.698, 20.984], ["Cu", 1.263, 9.227, 20.979], ["Cu", -0.001, 0.227, 21.705], ["Cu", 1.263, 6.825, 21.641], ["Cu", -0.001, 10.923, 22.386], ["Cu", 1.263, 4.399, 22.326], ["Cu", -0.001, 8.5, 23.05], ["Cu", 1.263, 1.949, 23.042], ["Cu", -0.001, 6.079, 23.72], ["Cu", 1.263, 12.639, 23.748], ["Cu", -0.001, 3.648, 24.403], ["Cu", 1.263, 10.198, 24.43], ["Cu", -0.001, 1.209, 25.106], ["Cu", 1.263, 7.767, 25.112]], "upper_crystal": {"fills_the_heights_above_A": 25.448, "vectors_A": [[2.5284, 0.0, 0.0], [-1.2642, 6.5689, 0.0], [0.0, -2.4329, 0.6881]], "atoms_A": [["Cu", -0.001, 9.959, 18.911]]}}, "notes_on_the_results": {"doubts": ["The bicrystal in which it was searched was distorted even in its grains' middles, so thicker grains may have another form."]}, "run_times": ["r²SCAN relaxation between two leads, in our DFT code (114 atoms): 21 s on one H200.", "r²SCAN relaxation of a bicrystal and its third vector, in our DFT code, 2 runs (216 to 217 atoms): 140 to 505 s each on 32 vCPUs (AMD EPYC 9755, Intel Xeon).", "r²SCAN relaxation between two leads, in our DFT code, in which at least one calculation stopped for want of memory: 561 s on 32 vCPUs (AMD EPYC).", "r²SCAN relaxation between two leads, in our DFT code (343 atoms): 64 s on one H100.", "r²SCAN transmission in our DFT code, 2 runs (162 to 487 atoms): 101 to 531 s each on one H100.", "PBEsol transmission in our DFT code (487 atoms): 591 s on one H100.", "LAK transmission in our DFT code, 2 runs (162 to 487 atoms): 130 to 573 s each on one H100.", "PBEsol transmission in our DFT code, 2 runs (162 to 163 atoms): 1,257 to 1,669 s each on 32 vCPUs (AMD EPYC).", "r²SCAN relaxation of a bicrystal and its third vector, in our DFT code, 2 runs (72 to 73 atoms): 66 to 155 s each on 16 vCPUs (AMD EPYC 9755, Intel Xeon).", "r²SCAN relaxation between two leads, in our DFT code (115 atoms): 315 s on 32 vCPUs (AMD EPYC).", "r²SCAN transmission in our DFT code (163 atoms): 1,850 s on 32 vCPUs (AMD EPYC).", "LAK transmission in our DFT code (163 atoms): 1,920 s on 32 vCPUs (AMD EPYC)."]}